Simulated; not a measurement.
{"formula": "PbIBr", "space_group": "Pnma", "property": "phonon spectrum", "method": {"name": "harmonic phonons by finite displacements in r²SCAN+rVV10", "program": "The DFT code for the forces and phonopy 4.13 for the interpolation, with our own scripts for the force constants and sums", "known_error": "In our tests of r²SCAN on insulators without moments, the highest optical frequency at Γ, without any longitudinal shift, was typically 1.3% from the measured one (91 crystals) and the entropy at 298 K 1.2% (62), with nine in ten within about 6 and 4%, but one soft polar mode was 30% too low."}, "notes": ["The force constants are from frozen waves at 9 distinct wavevectors, on a superlattice that is at least 17 Å across.", "The LO–TO splitting is from Born charges and ε∞ found by perturbation theory with r²SCAN.", "The optical frequencies at Γ are without the shift of the longitudinal modes.", "The sums over the modes are given whether or not the crystal survives to each temperature, and leave out anharmonicity and thermal expansion.", "An instability between the calculated wavevectors could be missed, as could a weak one to a uniform strain.", "The Debye temperature is that of a Debye spectrum with the same mean frequency, and can lie far from the usual one, which rests on the sound waves.", "The dispersion's lines are in the reciprocal axes of the conventional cell, and run from Γ up to the wave that doubles the primitive cell. A point with * is interpolated, which is least sure for the lowest branches, and can make a real mode imaginary. At ζ = 0 the longitudinal modes have their shift for that direction.", "Wavevectors q are in the reciprocal axes of the conventional cell.", "The vibrations are calculated without spin–orbit coupling, which can shift them with such heavy atoms.", "The remaining notes are on the crystal's structure and ground state.", "Without spin–orbit coupling, the gap in r²SCAN+rVV10 of a halide of Tl or Pb is typically about 10% too narrow.", "With spin–orbit coupling a gap in r²SCAN+rVV10 is usually too narrow, so it needn't be nearer the real one than the gap without."], "structure": {"cell": {"a": 8.664, "b": 4.443, "c": 10.485}, "sites": [["Pb", "4c", 0.1639, 0.25, 0.1546], ["I", "4c", 0.0004, 0.25, 0.6708], ["Br", "4c", 0.3428, 0.25, 0.4464]], "relaxed_in": "r²SCAN+rVV10", "starting_structure": "a calculated one from the Materials Project"}, "values": {"has_imaginary_modes": false, "highest_frequency_cm-1": 145, "optical_frequencies_at_gamma_cm-1": [24, 28, 31, 31, 33, 34, 43, 51, 51, 55, 57, 58, 61, 67, 68, 78, 78, 80, 87, 88, 89, 94, 101, 101, 102, 103, 103, 107, 116, 125, 128, 130, 135], "highest_longitudinal_frequency_at_gamma_cm-1": 145, "frequencies_at_zone_boundary_cm-1": {"q = (0, 0, 1/2)": [17, 17, 20, 20, 30, 30, 32, 32, 45, 45, 54, 54, 54, 54, 62, 62, 66, 66, 74, 74, 87, 87, 92, 92, 96, 96, 103, 103, 106, 106, 121, 121, 127, 127, 140, 140], "q = (1/2, 0, 0)": [19, 19, 19, 19, 28, 28, 31, 31, 46, 46, 53, 53, 56, 56, 57, 57, 72, 72, 73, 73, 87, 87, 91, 91, 97, 97, 102, 102, 103, 103, 116, 116, 128, 128, 139, 139], "q = (1/2, 0, 1/2)": [20, 20, 21, 21, 27, 27, 37, 37, 42, 42, 52, 52, 58, 58, 61, 61, 68, 68, 72, 72, 86, 86, 92, 92, 94, 94, 103, 103, 105, 105, 111, 111, 130, 130, 141, 141], "q = (0, 1/2, 1/2)": [27, 27, 32, 32, 33, 33, 43, 43, 46, 46, 59, 59, 60, 60, 62, 62, 73, 73, 74, 74, 81, 81, 87, 87, 98, 98, 101, 101, 105, 105, 107, 107, 125, 125, 130, 130], "q = (0, 1/2, 0)": [28, 28, 30, 30, 35, 35, 38, 38, 48, 48, 53, 53, 60, 60, 63, 63, 73, 73, 80, 80, 81, 81, 88, 88, 90, 90, 102, 102, 106, 106, 110, 110, 126, 126, 128, 128], "q = (1/2, 1/2, 1/2)": [31, 31, 31, 31, 38, 38, 38, 38, 50, 50, 50, 50, 63, 63, 63, 63, 74, 74, 74, 74, 86, 86, 86, 86, 96, 96, 96, 96, 107, 107, 107, 107, 127, 127, 127, 127], "q = (1/2, 1/2, 0)": [31, 31, 31, 31, 38, 38, 38, 38, 49, 49, 49, 49, 63, 63, 63, 63, 75, 75, 75, 75, 85, 85, 85, 85, 95, 95, 95, 95, 106, 106, 106, 106, 128, 128, 128, 128]}, "dispersion_cm-1": {"(ζ, 0, 0)": {"ζ = 0": [0, 0, 0, 24, 27, 31, 31, 33, 38, 43, 51, 51, 55, 57, 61, 67, 68, 71, 78, 78, 80, 88, 89, 94, 94, 101, 102, 103, 103, 107, 116, 119, 125, 128, 130, 145], "ζ = 1/4*": [10, 11, 20, 25, 26, 30, 31, 32, 37, 47, 50, 53, 55, 56, 61, 63, 70, 72, 72, 77, 85, 89, 89, 93, 94, 101, 103, 103, 103, 104, 115, 118, 126, 128, 134, 143], "ζ = 1/2": [19, 19, 19, 19, 28, 28, 31, 31, 46, 46, 53, 53, 56, 56, 57, 57, 72, 72, 73, 73, 87, 87, 91, 91, 97, 97, 102, 102, 103, 103, 116, 116, 128, 128, 139, 139]}, "(0, ζ, 0)": {"ζ = 0": [0, 0, 0, 24, 27, 31, 31, 33, 34, 51, 51, 55, 57, 58, 61, 67, 68, 78, 78, 80, 87, 88, 89, 92, 101, 101, 102, 103, 103, 107, 116, 125, 125, 128, 130, 135], "ζ = 1/4*": [21, 24, 31, 32, 35, 38, 39, 40, 48, 48, 49, 53, 57, 58, 61, 67, 71, 71, 78, 78, 82, 84, 86, 90, 93, 97, 98, 102, 106, 108, 110, 119, 126, 128, 129, 130], "ζ = 1/2": [28, 28, 30, 30, 35, 35, 38, 38, 48, 48, 53, 53, 60, 60, 63, 63, 73, 73, 80, 80, 81, 81, 88, 88, 90, 90, 102, 102, 106, 106, 110, 110, 126, 126, 128, 128]}, "(0, 0, ζ)": {"ζ = 0": [0, 0, 0, 24, 27, 31, 31, 34, 43, 51, 51, 52, 55, 57, 58, 62, 67, 68, 78, 78, 87, 88, 89, 91, 94, 101, 102, 103, 103, 107, 116, 124, 125, 128, 135, 143], "ζ = 1/4*": [9, 11, 14, 24, 28, 30, 31, 35, 45, 46, 49, 53, 56, 59, 60, 62, 63, 70, 73, 77, 87, 88, 89, 93, 94, 99, 102, 103, 104, 107, 117, 123, 126, 128, 137, 142], "ζ = 1/2": [17, 17, 20, 20, 30, 30, 32, 32, 45, 45, 54, 54, 54, 54, 62, 62, 66, 66, 74, 74, 87, 87, 92, 92, 96, 96, 103, 103, 106, 106, 121, 121, 127, 127, 140, 140]}}, "density_of_states": {"bin_width_cm-1": 10, "percent_of_modes": [0, 2, 7, 12, 6, 11, 7, 10, 10, 9, 11, 3, 8, 3, 0]}, "mean_frequency_cm-1": 74, "mean_frequency_by_element_cm-1": {"Pb": 52, "I": 71, "Br": 100}, "debye_temperature_of_the_mean_frequency_K": 142, "widest_gap_cm-1": 0, "zero_point_energy_meV_per_atom": 13.8, "vibrational_free_energy_meV_per_atom": {"50 K": 11, "100 K": 0, "200 K": -38, "298 K": -88, "600 K": -286, "1000 K": -610}, "vibrational_entropy_J_per_K_mol_atoms": {"50 K": 13.7, "100 K": 27.7, "200 K": 44.0, "298 K": 53.7, "600 K": 71.1, "1000 K": 83.8}, "isochoric_heat_capacity_J_per_K_mol_atoms": {"50 K": 17.1, "100 K": 22.4, "200 K": 24.3, "298 K": 24.6, "600 K": 24.9, "1000 K": 24.9}, "isochoric_specific_heat_at_298_K_J_per_g_K": 0.178, "mean_on_site_force_constant_N_per_m": {"Pb": 42, "I": 41, "Br": 51}, "rms_displacement_along_one_axis_at_298_K_Å": {"Pb": 0.168, "I": 0.142, "Br": 0.137}, "rms_displacement_along_one_axis_at_0_K_Å": {"Pb": 0.045, "I": 0.047, "Br": 0.05}, "rms_displacement_by_axis_at_298_K_Å": {"Pb": {"a": 0.164, "b": 0.161, "c": 0.179}, "I": {"a": 0.145, "b": 0.137, "c": 0.144}, "Br": {"a": 0.128, "b": 0.147, "c": 0.137}}}, "ground_state": {"method": "r²SCAN+rVV10", "program": "dft", "energy_above_hull_meV_per_atom": 0, "magnetic_order": "none"}, "notes_on_the_results": {"notes": ["The zone's boundary is listed only where a wave doubles the cell. The softest mode there has 60% of its kinetic energy on Pb, 27% on I and 14% on Br, and moves the atoms mostly along a. Pb moves furthest.", "The spectrum has no gap wider than 6 cm⁻¹."]}, "run_times": {"this_property": ["r²SCAN+rVV10 single point (12 atoms, 48 k-points): 33 s on 4 vCPUs (Intel Xeon).", "r²SCAN+rVV10 single point, 68 runs: from 8 s (12 atoms, 48 k-points) to 91 s (48 atoms, 12 k-points) on 16 vCPUs (Intel Xeon), summing to 35 min.", "r²SCAN DFPT permittivity and Born charges with their ground state (12 atoms, 40 k-points, further k-points of its own for the field's response): 29 s on 4 vCPUs (AMD EPYC 9R05).", "phonopy, phonon spectrum and thermal properties from given force constants (12 atoms): 3 s on 4 vCPUs (AMD EPYC).", "phonopy, phonon density of states from given force constants (12 atoms): 2 s on 4 vCPUs (AMD EPYC).", "phonopy, phonon dispersion from given force constants (12 atoms): 1 s on 4 vCPUs (AMD EPYC).", "Together these used 9.3 vCPU-hours."]}}